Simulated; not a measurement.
{"formula": "CaY4Bi5", "space_group": "Immm", "property": "Bader charges", "method": {"name": "r²SCAN+rVV10, with Bader's analysis of the density", "program": "our DFT code", "known_error": "In our tests on over 100 crystals, our DFT code's and VASP's mean charges of an element differed by 0.01 e in the median, and by about 0.3 e at most, in perchlorates, where our DFT code's match a calculation with all the electrons."}, "notes": ["A Bader charge is not an oxidation state: in a salt it's usually smaller, and in an alloy it also counts how the atoms share the space.", "Our own script averages the atoms' charges, and gives any maximum of the density on a bond between two like atoms of a non-metal or metalloid to those atoms.", "Electrons between the atoms, as in an electride, count as an atom's unless the density has a maximum there.", "The values leave out spin–orbit coupling."], "values": {"mean_charges_e": {"Ca": 1.39, "Y": 1.7, "Bi": -1.64}, "mean_basin_volumes_Å3": {"Ca": 14.9, "Y": 17.6, "Bi": 46.1}}, "structure": {"cell": {"a": 4.466, "b": 6.312, "c": 22.418}, "sites": [["Ca", "2a", 0, 0, 0], ["Y", "4i", 0, 0, 0.2004], ["Y", "4i", 0, 0, 0.4014], ["Bi", "2d", 0.5, 0, 0.5], ["Bi", "4j", 0.5, 0, 0.1033], ["Bi", "4j", 0.5, 0, 0.3005]], "relaxed_in": "r²SCAN+rVV10", "starting_structure": "a calculated one from the Alexandria database"}, "ground_state": {"method": "r²SCAN+rVV10", "program": "our DFT code", "energy_above_hull_meV_per_atom": 25, "magnetic_order": "none"}, "run_times": {"this_property": ["Our DFT code, r²SCAN+rVV10 single point with Bader charges (10 atoms, 336 k-points): 16 s on 16 vCPUs (AMD EPYC)."]}}